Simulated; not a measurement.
{"formula": "Mg4Pt2GeSi", "space_group": "P-6m2", "property": "electric field gradients and quadrupole couplings", "method": {"name": "r²SCAN", "program": "dft", "known_error": "These runs use's own PAW data, which differ from the ground state's."}, "notes": ["The gradients are for atoms at rest. Vzz is the tensor's principal value of largest size. A coupling is the size of eQVzz/h, for the isotope's tabulated quadrupole moment Q (Stone, IAEA, INDC(NDS)-0833, 2021). A site's number counts its element's sites in the structure's order.", "Spin–orbit coupling is left out, which can move the gradients at and beside Pt. In our tests it moved some heavy elements' by next to nothing, and Bi's in Bi₂Se₃ by over half."], "caution": "Some of these results are doubtful; see the notes after them.", "values": {"sites": {"Mg1": {"Vzz_1e21_V_per_m2": -0.14, "asymmetry": 0.0, "isotope": "25Mg", "quadrupole_coupling_size_MHz": 0.664, "highest_NQR_line_MHz": 0.199}, "Mg2": {"Vzz_1e21_V_per_m2": -0.22, "asymmetry": 0.0, "isotope": "25Mg", "quadrupole_coupling_size_MHz": 1.07, "highest_NQR_line_MHz": 0.322}, "Pt1": {"Vzz_1e21_V_per_m2": 12.7, "asymmetry": 0.0, "Vzz_axis": "along c"}, "Pt2": {"Vzz_1e21_V_per_m2": 15.1, "asymmetry": 0.0, "Vzz_axis": "along c"}, "Ge": {"Vzz_1e21_V_per_m2": 16.4, "asymmetry": 0.0, "isotope": "73Ge", "quadrupole_coupling_size_MHz": 77.7, "highest_NQR_line_MHz": 12.9}, "Si": {"Vzz_1e21_V_per_m2": 6.06, "asymmetry": 0.0}}}, "structure": {"cell": {"a": 4.328, "c": 8.497}, "sites": [["Mg", "2g", 0, 0, 0.335], ["Mg", "2h", "1/3", "2/3", 0.1667], ["Pt", "1a", 0, 0, 0], ["Pt", "1d", "1/3", "2/3", 0.5], ["Ge", "1e", "2/3", "1/3", 0], ["Si", "1f", "2/3", "1/3", 0.5]], "relaxed_in": "r²SCAN", "starting_structure": "a calculated one from the Open Quantum Materials Database"}, "ground_state": {"method": "r²SCAN", "program": "dft", "energy_above_hull_meV_per_atom": 42, "magnetic_order": "none"}, "notes_on_the_results": {"notes": ["At Pt2, a coarser mesh of k-points changes the gradient by 11%.", "By Löwdin's projections in the DFT code, Pt1's d orbitals hold 9.22 electrons, and dxy + dx²−y² − (dxz + dyz)/2 − dz² is −0.04, with z along the axis of Vzz; Pt2's d orbitals hold 9.21 electrons, and dxy + dx²−y² − (dxz + dyz)/2 − dz² is −0.05, with z along the axis of Vzz. These counts move charge from anions to cations, so they compare only between sites with like neighbours, and to about 0.03 electron. A positive imbalance makes Vzz more positive, but uneven p orbitals, which aren't counted, often outweigh it.", "The gradient at Pt1 and Pt2 is what is left of large parts that cancel.", "At Mg1, Mg2, Ge and Si, a coarser mesh of k-points may change the gradient by up to a quarter, or by 0.04 × 10²¹ V/m² where it is small.", "We haven't compared a gradient at Pt1 and Pt2 with measurement, so the known error doesn't cover it."]}, "run_times": {"this_property": ["r²SCAN single point with electric field gradients (8 atoms, 3,610 k-points): 75 s on 4 vCPUs (Intel Xeon).", "r²SCAN single point with electric field gradients on a coarser k-mesh as a check (8 atoms, 1,800 k-points): 61 s on 4 vCPUs (Intel Xeon).", "r²SCAN single point (8 atoms, 864 k-points): 20 s on 4 vCPUs (AMD EPYC).", "Together these used 10 vCPU-minutes."]}}